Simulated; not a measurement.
{"formula": "C19H14N2O4", "space_group": "P-1", "property": "relaxed structure and formation energy", "method": {"name": "r²SCAN+rVV10", "program": "dft", "known_error": "On molecular and organic crystals with hydrogen in our tests, none with a Hubbard U, it put 14 formation energies 0.1 eV per atom below their measured enthalpies, and made volumes 5% too small, on average. Its competing phases and elements may have used any of our builds. Put on one zero, their energies agreed within 0.13 meV per atom in nine of ten, but about one magnetic run in fifty ended in another state."}, "notes": ["The hull is built from a list of measured and predicted phases of these elements, in the same method. Most of those were relaxed by a learned potential and then loosely by DFT, which in a few left the potential's cell as it was.", "The formation energy leaves out zero-point energy, which matters with so much hydrogen, and in our tests those of compounds rich in N–H bonds lay 0.06 to 0.19 eV per atom below their measured enthalpies.", "The cohesive energy is relative to free atoms, and not to free molecules.", "An organic compound can lie far above the hull and still keep, since its bonds change only over high barriers.", "The groups are judged by their atoms' distances, and leave out bonds to metals.", "A label such as C1 counts that element's sites, in the structure's order.", "The formation energy is relative to graphite, H₂ molecules, O₂ molecules and N₂ molecules.", "Our list of phases has no other structure of this formula, so none was compared."], "caution": "Some of these results are doubtful; see the notes after them.", "values": {"formation_energy_eV_per_atom": -0.179, "energy_above_hull_meV_per_atom": 228, "cohesive_energy_eV_per_atom": 5.31, "band_gap_eV": 1.51, "gap_is_direct": false, "least_direct_gap_eV": 1.58, "density_g_per_cm3": 1.6, "volume_Å3_per_atom": 8.92, "magnetic_order": "none", "covalent_groups_of_non_metals_per_formula_unit": {"C19H14N2O4": 1}, "dimensions_of_bonding": 0, "is_polar": false, "nearest_neighbours_Å": {"H–N": 1.01, "C–H": 1.08, "C–O": 1.24, "C–C": 1.35, "C–N": 1.36}, "neighbours": {"C1 and C19": "3 C at 1.38 to 1.46 Å", "C2, C4 and C8": "1 O at 1.25 to 1.37 Å and 2 C at 1.36 to 1.47 Å", "C3, C5, C7, C10, C11, C13, C14, C17 and C18": "1 H at 1.08 to 1.09 Å and 2 C at 1.35 to 1.47 Å (C–C–C 118 to 128°)", "C6 and C9": "1 N at 1.36 to 1.37 Å and 2 C at 1.40 to 1.43 Å", "C12": "2 H at 1.09 Å (113° apart) and 2 O at 1.43 and 1.44 Å (O–C–O 108°)", "C15": "1 O at 1.24 Å, 1 N at 1.37 Å and 1 C at 1.46 Å", "C16": "3 C at 1.41 Å", "H1": "1 N at 1.04 Å, facing 1 O at 1.71 Å (N–H···O 176°)", "H2, H3, H4, H5, H6, H7, H8, H9, H10, H11 and H14": "1 C at 1.08 to 1.09 Å", "H12": "1 N at 1.02 Å, facing 1 O at 1.78 Å (N–H···O 134°)", "H13": "1 N at 1.01 Å", "O1 and O4": "2 C at 1.35 to 1.44 Å (106° apart)", "O2 and O3": "1 C at 1.24 to 1.25 Å", "N1": "1 H at 1.04 Å and 2 C at 1.37 Å (C–N–C 126°)", "N2": "2 H at 1.01 and 1.02 Å (118° apart) and 1 C at 1.36 Å"}, "lowest_mixture_of_other_formulas": [{"formula": "C", "share_of_atoms": 0.487}, {"formula": "NH3·H2O", "space_group": "Pbca", "share_of_atoms": 0.359, "formation_energy_eV_per_atom": -0.675}, {"formula": "H2O", "space_group": "R-3", "share_of_atoms": 0.154, "formation_energy_eV_per_atom": -1.067, "structure_is_from": "the Materials Project"}], "energy_above_that_mixture_meV_per_atom": 228}, "structure": {"cell": {"a": 5.681, "b": 9.858, "c": 12.774, "alpha": 84.09, "beta": 88.83, "gamma": 77.96}, "sites": [["C", "2i", 0.026, 0.0313, 0.3028], ["C", "2i", 0.0106, 0.191, 0.5497], ["C", "2i", 0.0181, 0.414, 0.7308], ["C", "2i", 0.0372, 0.145, 0.2208], ["C", "2i", 0.0359, 0.2944, 0.7992], ["C", "2i", 0.1555, 0.7199, 0.1326], ["C", "2i", 0.1897, 0.4795, 0.2722], ["C", "2i", 0.2077, 0.814, 0.3998], ["C", "2i", 0.1933, 0.9729, 0.6412], ["C", "2i", 0.2123, 0.0891, 0.5692], ["C", "2i", 0.229, 0.92, 0.3255], ["C", "2i", 0.2584, 0.6191, 0.511], ["C", "2i", 0.2511, 0.1348, 0.1535], ["C", "2i", 0.2708, 0.2408, 0.0804], ["C", "2i", 0.3157, 0.8593, 0.9912], ["C", "2i", 0.3651, 0.6135, 0.1343], ["C", "2i", 0.3797, 0.4937, 0.206], ["C", "2i", 0.4504, 0.3675, 0.9384], ["C", "2i", 0.4665, 0.2504, 0.0088], ["H", "2i", -0.0134, 0.9131, 0.0627], ["H", "2i", 0.122, 0.331, 0.0746], ["H", "2i", 0.1685, 0.4247, 0.6792], ["H", "2i", 0.1944, 0.211, 0.8011], ["H", "2i", 0.1975, 0.386, 0.3257], ["H", "2i", 0.2645, 0.5145, 0.4884], ["H", "2i", 0.2895, 0.4496, 0.938], ["H", "2i", 0.341, 0.6177, 0.5879], ["H", "2i", 0.3823, 0.0971, 0.532], ["H", "2i", 0.3969, 0.9175, 0.2837], ["H", "2i", 0.3941, 0.0435, 0.1607], ["H", "2i", 0.3758, 0.7967, 0.7188], ["H", "2i", 0.4493, 0.1118, 0.3628], ["H", "2i", 0.4577, 0.5867, 0.7939], ["O", "2i", -0.0101, 0.3101, 0.4846], ["O", "2i", 0.1306, 0.7503, 0.7936], ["O", "2i", 0.2793, 0.969, 0.9308], ["O", "2i", 0.3748, 0.6959, 0.4326], ["N", "2i", 0.1435, 0.8364, 0.0634], ["N", "2i", 0.3885, 0.8654, 0.6548]], "relaxed_in": "r²SCAN+rVV10", "before_relaxation": {"source": "a measured one from the Crystallography Open Database", "space_group": "P-1", "cell": {"a": 5.78, "b": 9.948, "c": 13.085, "alpha": 83.34, "beta": 86.65, "gamma": 77.13}, "sites": [["C", "2i", 0.0179, 0.0293, 0.3009], ["C", "2i", 0.0198, 0.1905, 0.5527], ["C", "2i", 0.021, 0.4121, 0.7328], ["C", "2i", 0.0321, 0.1432, 0.2198], ["C", "2i", 0.0377, 0.2945, 0.8009], ["C", "2i", 0.1539, 0.7195, 0.1314], ["C", "2i", 0.1875, 0.4832, 0.2705], ["C", "2i", 0.1966, 0.8145, 0.3972], ["C", "2i", 0.2002, 0.975, 0.6438], ["C", "2i", 0.2196, 0.09, 0.5718], ["C", "2i", 0.2195, 0.9189, 0.3232], ["C", "2i", 0.2484, 0.6242, 0.5106], ["C", "2i", 0.2487, 0.1332, 0.1521], ["C", "2i", 0.2694, 0.2388, 0.0813], ["C", "2i", 0.3147, 0.859, 0.9907], ["C", "2i", 0.3623, 0.6153, 0.133], ["C", "2i", 0.3759, 0.497, 0.2049], ["C", "2i", 0.4515, 0.3653, 0.9398], ["C", "2i", 0.4667, 0.2498, 0.009], ["H", "2i", 0.0111, 0.9008, 0.0635], ["H", "2i", 0.1388, 0.3163, 0.078], ["H", "2i", 0.1517, 0.4226, 0.6874], ["H", "2i", 0.1782, 0.2234, 0.8021], ["H", "2i", 0.1975, 0.4027, 0.3182], ["H", "2i", 0.2694, 0.5258, 0.4981], ["H", "2i", 0.3105, 0.4358, 0.9403], ["H", "2i", 0.3176, 0.6274, 0.5775], ["H", "2i", 0.3671, 0.097, 0.5379], ["H", "2i", 0.3669, 0.9185, 0.287], ["H", "2i", 0.3723, 0.0521, 0.1589], ["H", "2i", 0.387, 0.807, 0.7128], ["H", "2i", 0.462, 0.1112, 0.3601], ["H", "2i", 0.4829, 0.5736, 0.7921], ["O", "2i", 0.0005, 0.3098, 0.4875], ["O", "2i", 0.1323, 0.7531, 0.7934], ["O", "2i", 0.2802, 0.9682, 0.9309], ["O", "2i", 0.3644, 0.6971, 0.4295], ["N", "2i", 0.1419, 0.8357, 0.0619], ["N", "2i", 0.3976, 0.8687, 0.6566]]}}, "measured": ["Measured at 120 K: a = 5.780 Å, b = 9.948 Å, c = 13.085 Å, α = 83.34°, β = 86.65° and γ = 77.13° (Acta Crystallographica C, 2010; COD 2017489). The relaxed volume is 4.4% smaller. In the measured cell, the relaxed fractional coordinates put every atom but H within 0.08 Å of its measured place, and every H within 0.20 Å. A measured place of H is often rough, above all where it was found with X-rays, which hardly see H and put it too near the atom that it is bonded to."], "notes_on_the_results": {"notes": ["DFT reaches this structure both by itself and after a learned potential has taken the relaxation's first steps. No distortion of lower symmetry was looked for, except any that an order of spins or orbitals brings, so the crystal may be unstable against one.", "The strongest bonds, judged by their lengths, form separate C₁₉H₁₄O₄N₂ groups, and the shortest contact between those is H–O at 1.71 Å. Between atoms other than H it is O–N at 2.75 Å.", "No moments survive from a start with parallel spins.", "The band gap is indirect, from the zone-boundary point k = (0, 0.5, 0.5) to the zone-boundary point k = (0.5, 0, 0). The least direct gap lies at the zone-boundary point k = (0.5, 0, 0). Here k is in the reciprocal axes of the conventional cell.", "In our tests on crystals of molecules, so narrow a gap in r²SCAN+rVV10 was typically 25 to 40% narrower than HSE06's, which may itself be too narrow."]}, "run_times": {"relaxation_and_ground_state": ["The learned potential PET-MAD, first guess at the structure, which DFT may not use (78 atoms): 73 s on 4 vCPUs (AMD EPYC).", "r²SCAN+rVV10 single point, 2 runs (78 atoms, 16 k-points, spin-polarised): 20 to 22 s each on 16 vCPUs.", "r²SCAN+rVV10 relaxation, 4 runs (78 atoms): from 12 s (16 k-points, 2 steps) to 50 s (16 k-points, 15 steps) on 16 vCPUs (AMD EPYC), summing to 1.8 min.", "r²SCAN+rVV10 single point with band energies, 2 runs (78 atoms, 16 k-points): 25 s (bands at 45 k-points) and 32 s (bands at 82 k-points) on 16 vCPUs (AMD EPYC).", "Together these used 60 vCPU-minutes."]}}